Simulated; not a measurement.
{"title": "Co-reactant's ligand exchange, on β-Si₃N₄(0001) with 6.0 NH₂ and 6.0 NH per nm²: first Ta(NMe₂)₅ binds at N–H and loses NMe₂ as HNMe₂; and in this step N₂H₄ replaces the grafted group's NMe₂ with NHNH₂, releasing HNMe₂", "sort": "co-reactant's ligand exchange", "process": "Steps of this sort occur in a co-reactant's half-cycle of atomic layer deposition. These molecules and this surface are one of many combinations that were calculated for comparison, and need not be a working process.", "equation": "N–Ta(NMe₂)₄* + N₂H₄ → N–Ta(NMe₂)₃(NHNH₂)* + HNMe₂", "notation": "A star marks what is bound to the surface. The atoms before a grafted atom count the surface's hydrogens that its ligands have taken, and it may be bonded to more. NMe₂ is dimethylamido.", "surface": "β-Si₃N₄(0001) with 6.0 NH₂ and 6.0 NH per nm², carrying the product of N–H* + Ta(NMe₂)₅ → N–Ta(NMe₂)₄* + HNMe₂. Its Ta atom is bonded to one NH of the face's own", "molecules": ["Ta(NMe₂)₅, pentakis(dimethylamido)tantalum (PDMAT)", "N₂H₄, hydrazine", "HNMe₂, dimethylamine"], "series": [{"series": "on several surfaces: first Ta(NMe₂)₅ binds at X–H and loses NMe₂ as HNMe₂; and in this step N₂H₄ replaces the grafted group's NMe₂ with NHNH₂, releasing HNMe₂", "what_changes": "the surface", "here": "β-Si₃N₄(0001) with 6.0 NH₂ and 6.0 NH per nm²"}, {"series": "on β-Si₃N₄(0001) with 6.0 NH₂ and 6.0 NH per nm²: first TaL₅ binds at N–H and loses L as HL; and in this step N₂H₄ replaces the grafted group's L with NHNH₂, releasing HL", "what_changes": "the ligand L", "here": "NMe₂"}, {"series": "on β-Si₃N₄(0001) with 6.0 NH₂ and 6.0 NH per nm²: first Ta(NMe₂)₅ binds at N–H and loses NMe₂ as HNMe₂; and in this step HY replaces the grafted group's NMe₂ with Y, releasing HNMe₂", "what_changes": "the molecule HY", "here": "N₂H₄"}], "method": {"slab": "The slab was cut from the bulk crystal, with five atomic planes. Its lowest layers are held at the bulk's places, and their cut bonds are capped with H. Its top was annealed with the learned potential PET-MAD-S 1.6, and r²SCAN+rVV10 then chose among several forms. The cell has r²SCAN+rVV10's own lattice constants. The crystal's own narrow channels run straight through the slab, to its held back. For this record DFT relaxed all but the 60 held atoms of the slab's 195 (TaSi₄₅C₈H₆₈N₇₃), in a periodic cell of 13.16 by 13.16 Å at 120° (1.50 nm²) that is 27.5 Å high. Any DFT that went into making the slab beforehand, as for its lattice constants, was done in our DFT code, another plane-wave PAW code.", "dft": "Plane-wave PAW DFT in VASP 6.6.1, with a cutoff of 500 eV, the Γ point alone, Gaussian smearing of 0.01 eV and a dipole correction. Each gas is one molecule in a box, at the same cutoff. The PAW datasets are VASP's C_GW_new, H_GW, N_GW_new, Si and Ta_sv_GW, whose projectors are applied in real space on slabs. Structures were converged on r²SCAN+rVV10's own forces, to 0.03 eV/Å unless a doubt says otherwise, by our optimiser, in which a learned potential only chooses the next point. Each energy is then a single point from a fresh start, with its total moment held at a whole number. Where a closed shell on a slab had orbitals that polarise easily, or a narrow gap, a start with opposed moments was tried too, and a triplet if that won, if the gap was narrow or, in r²SCAN+rVV10, if one atom had filled and empty levels close together. A molecule with a small gap was tried at other total moments. Other methods began from r²SCAN+rVV10's moments, and on a slab kept an open shell's total. The lowest state is given, and that search can miss a lower one. The values in HSE06-D3(BJ), rev-vdW-DF2 and RPBE are such single points on r²SCAN+rVV10's structures, and not those methods' own minima or saddles. RPBE has no dispersion term, so can put a state that dispersion binds, as it does a large adsorbed molecule, far too high. Short launches in RPBE start each run, seed its spins, and print the charges of r²SCAN+rVV10's orbitals, which they then hold still. Their energies and forces, of which VASP can warn, aren't used.", "search": "Paths were searched with the potential PET-MAD (PET-MAD-S 1.6, learned from r²SCAN without spin), with D3(BJ) added. From 16 choices of reacting atoms it relaxed 288 poses with the bonds half made, tried to climb from 46 of them to saddles, and drove the bonds from 20 other starts, and found 44 paths, repeats included. The choices were of these sorts: at the grafted Ta, with the molecule's hydrogen going straight to the NMe₂; at the grafted Ta, with the molecule's proton passed on by an NH₂ bonded to one Si; at the grafted Ta, with the molecule's proton passed on by an NH bonded to two Si; at the grafted Ta, with the molecule's proton passed on by an NH bonded to one Si and one Ta. A second learned potential made 182 further searches for saddles and relaxed 200 poses of the adsorbed gas. The path that is given began as the second potential's proposal. 8 of the lowest paths were then tried in DFT. The record gives one that runs downhill from the gas if there is one, and otherwise the lowest, preferring those without side reactions. Each saddle has a negative curvature in DFT, and was followed down on both sides. A lower path, or another reaction altogether, may exist. Any barrier between the gas and the path's start wasn't searched for in DFT.", "clusters": "A value “on a cluster” is the slab's in HSE06-D3(BJ), plus the named method's less HSE06-D3(BJ)'s on C2H18N7Ta, which is cut from each structure around the reacting atoms, with H on its 7 cut bonds. A gas is its own cluster. Those runs are PySCF's, all-electron and scalar-relativistic (X2C), with density fitting and no counterpoise correction. The functionals are in x2c-TZVPPall with added diffuse functions, and the VV10 and rVV10 terms are evaluated on densities that were converged without them. Whatever the cluster leaves out, such as most of a molecule's binding by dispersion, stays the hybrid's. As a test of the cut, the change from r²SCAN+rVV10 to HSE06-D3(BJ) in the barrier differs by 0.03 eV between cluster and slab, or 3% of that value. In six other cases, ωB97M-V's values on a cluster lay a mean 0.07 eV (6%) from its values on the whole slab in our DFT code, mostly binding more, and 0.19 eV (25%) for one adsorption.", "zero_point_terms": "They are harmonic, from the vibrations of 12 atoms at and around the reacting bonds, with all the others held. Each is for r²SCAN+rVV10's own states, and needn't suit a method whose value is between others. None is given for a value whose free molecule isn't wholly among those atoms. DFT's are from central differences of 0.03 Å, which soften the turning of an X–H, so that a free H₂'s or HF's reads up to about 200i cm⁻¹. "}, "known_errors": ["This sort of step missed our check against measurements. Against 4 measured apparent activation energies, of silanes with silica's OH and of water with Al–CH₃, with zero-point terms added, r²SCAN+rVV10 was off by 0.27 eV on average (31% of their mean size), and too low in 2. On the same structures the error was 0.26 eV (30%) in HSE06-D3(BJ), 0.28 eV (33%) in rev-vdW-DF2, 0.48 eV (56%) in RPBE. Of 5 differences over 0.3 eV between those cases, r²SCAN+rVV10 had the right sign in 3, and was off by 0.45 eV (55%) on average. One reference was measured in supercritical CO₂, and one is our slope through two measured rates. No barrier of a metal precursor, or on a nitride, was checked. As a rough test of energies, one molecule's ligand exchanges in r²SCAN+rVV10 released this share of a whole cycle's measured heat, which includes the film's condensation: 72% for Al₂O₃. These checks, and any counts of repeated searches, are from calculations in our DFT code, another code. On our DFT code's structures for 81 cases, VASP's barriers and energies differed from that code's by a mean 0.016 eV in r²SCAN+rVV10 (1.4% of their mean size), by 0.009 eV or less in HSE06-D3(BJ) and RPBE (under 1%), and by 0.031 eV in rev-vdW-DF2 (3%). In the 38 quickest of 64 cases that were repeated whole, r²SCAN+rVV10's values differed by a median 0.013 eV (1%). But three of those searches ended with another path or site, and had values up to fourfold, or 1.5 eV, apart.", "In 97 random steps of this kind, searched with one potential, a second search with twice the tries found a path more than 0.1 eV lower, or one with no barrier, in 16, where barriers averaged 0.9 eV. Three slower ones hadn't ended, and neither search can find a mechanism that wasn't among its routes.", "In our DFT code, a finer k-mesh moved barriers and reaction energies by under 0.01 eV on average (under 1%), and by 0.17 eV at most.", "Energies are electronic ones, extrapolated to no smearing, with no zero-point, thermal or entropy terms and no spin–orbit coupling. They hold for this slab and coverage, and the slab's size wasn't varied for this case."], "doubts": ["Some of these results are doubtful; see the notes after them."], "reacting_bonds": {"site_and_mechanism": "at the grafted Ta, with the molecule's hydrogen going straight to the NMe₂", "bonds_to_form": ["H198–N161", "Ta159–N196"], "bonds_to_break": ["N196–H198"], "bonds_free_to_break_or_stay": ["Ta159–N161"]}, "outcome": "One saddle was found on the path.", "values": [{"quantity": "barrier", "definition": "The energy of the saddle less that of the adsorbed complex. The path itself starts 0.44 eV above the latter, and no barrier between those two was calculated.", "eV": {"r²SCAN+rVV10": 1.24, "HSE06-D3(BJ)": 1.42, "rev-vdW-DF2": 1.25, "RPBE": 1.49, "ωB97M-V on a cluster": 1.39}, "agreement": "The slab's 3 methods with dispersion span 0.18 eV, or 15% of r²SCAN+rVV10's value.", "zero_point_term_to_add_eV": {"r²SCAN+rVV10": -0.12}}, {"quantity": "saddle's energy from the gas", "definition": "The energy of the saddle less that of the reactants apart. It's negative where the saddle lies below the gas's level.", "eV": {"r²SCAN+rVV10": 0.65, "HSE06-D3(BJ)": 0.89, "rev-vdW-DF2": 0.75, "RPBE": 1.68, "ωB97M-V on a cluster": 0.87}, "agreement": "The slab's 3 methods with dispersion agree on the sign, and span 0.24 eV, or 37% of r²SCAN+rVV10's value. RPBE, without dispersion, has the same sign as r²SCAN+rVV10."}, {"quantity": "reverse barrier", "definition": "The energy of the saddle less that of the path's end.", "eV": {"r²SCAN+rVV10": 0.45, "HSE06-D3(BJ)": 0.48, "rev-vdW-DF2": 0.41, "RPBE": 0.41, "ωB97M-V on a cluster": 0.58}, "agreement": "The slab's 3 methods with dispersion span 0.07 eV, or 16% of r²SCAN+rVV10's value.", "zero_point_term_to_add_eV": {"r²SCAN+rVV10": -0.13}}, {"quantity": "largest rise", "definition": "Each method's own largest rise from one state to a later one, between the reactants and the products, among the states that it calculated. In r²SCAN+rVV10 it's from the adsorbed complex to the saddle.", "eV": {"r²SCAN+rVV10": 1.24, "HSE06-D3(BJ)": 1.42, "rev-vdW-DF2": 1.25, "RPBE": 1.68, "ωB97M-V on a cluster": 1.39}, "agreement": "The slab's 3 methods with dispersion span 0.18 eV, or 15% of r²SCAN+rVV10's value.", "zero_point_term_to_add_eV": {"r²SCAN+rVV10": -0.12}}, {"quantity": "adsorption energy", "definition": "The energy of the adsorbed complex less that of the reactants apart. It's negative where the gas binds, before it reacts. Only places near the reacting sites were searched.", "eV": {"r²SCAN+rVV10": -0.59, "HSE06-D3(BJ)": -0.53, "rev-vdW-DF2": -0.5, "RPBE": 0.19, "ωB97M-V on a cluster": -0.52}, "agreement": "The slab's 3 methods with dispersion agree on the sign, and span 0.09 eV, or 15% of r²SCAN+rVV10's value. RPBE, without dispersion, has the opposite sign to r²SCAN+rVV10."}, {"quantity": "reaction energy", "definition": "The energy of the products apart less that of the reactants apart. It's negative where the step releases energy. The surface after was relaxed from this path's end, and may not be in its lowest form.", "eV": {"r²SCAN+rVV10": 0.39, "HSE06-D3(BJ)": 0.42, "rev-vdW-DF2": 0.42, "RPBE": 0.31, "ωB97M-V on a cluster": 0.4}, "agreement": "The slab's 3 methods with dispersion agree on the sign, and span 0.03 eV, or 8% of r²SCAN+rVV10's value. RPBE, without dispersion, has the same sign as r²SCAN+rVV10."}, {"quantity": "reaction energy to the lowest product found", "definition": "The same equation's energy, to the lowest product of a separate search over sites and conformers, which a learned potential proposed and DFT relaxed. No path to that product was calculated. This case's series take this value. Its route or site, before it relaxed: at the grafted Ta, with the molecule's hydrogen going straight to the NMe₂. In it Ta159 is bonded to N188, N179, N196, N134 and N161; N196 is bonded to H199, N197 and Ta159.", "eV": {"r²SCAN+rVV10": -0.39, "HSE06-D3(BJ)": -0.37, "rev-vdW-DF2": -0.39, "RPBE": -0.67}, "agreement": "The slab's 3 methods with dispersion agree on the sign, and span 0.02 eV, or 5% of r²SCAN+rVV10's value. RPBE, without dispersion, has the same sign as r²SCAN+rVV10."}, {"quantity": "reaction energy before anything leaves", "definition": "The energy of the path's end less that of the reactants apart.", "eV": {"r²SCAN+rVV10": 0.2, "HSE06-D3(BJ)": 0.41, "rev-vdW-DF2": 0.34, "RPBE": 1.27, "ωB97M-V on a cluster": 0.29}, "agreement": "The slab's 3 methods with dispersion agree on the sign, and span 0.21 eV, or 105% of r²SCAN+rVV10's value. RPBE, without dispersion, has the same sign as r²SCAN+rVV10."}, {"quantity": "desorption energy of what leaves", "definition": "The energy of the products apart less that of the path's end. It includes the surface's relaxation afterwards, and no barrier to it was searched for.", "eV": {"r²SCAN+rVV10": 0.19, "HSE06-D3(BJ)": 0.01, "rev-vdW-DF2": 0.08, "RPBE": -0.96, "ωB97M-V on a cluster": 0.11}, "agreement": "The slab's 3 methods with dispersion agree on the sign, and span 0.18 eV, or 95% of r²SCAN+rVV10's value. RPBE, without dispersion, has the opposite sign to r²SCAN+rVV10."}], "rate_constants": {"about": "log₁₀ of rates in s⁻¹ over one saddle at one site, by harmonic transition-state theory. Each takes its method's energies, and r²SCAN+rVV10's quantum vibrations of the atoms that the zero-point terms cover, with those under 50 cm⁻¹ raised to that. The spread is that of the methods with dispersion. It isn't the whole error, since tunnelling, other paths, anharmonic motion and the other atoms' entropy are left out. None is given where a barrier is too low for the theory, or from a molecule that the method binds by under 3kT. They haven't been checked against measurements, and aren't rates of growth or etching.", "tables": [{"of": "From the adsorbed complex over the saddle. The molecule can desorb instead, so this doesn't rank gases by how readily they react.", "rates": [{"celsius": 100, "log10_per_second": {"r²SCAN+rVV10": -2.7, "HSE06-D3(BJ)": -5.1, "rev-vdW-DF2": -2.8, "RPBE": null, "ωB97M-V on a cluster": -4.7}, "spread_in_decades": 2.4}, {"celsius": 200, "log10_per_second": {"r²SCAN+rVV10": 0.5, "HSE06-D3(BJ)": -1.4, "rev-vdW-DF2": 0.4, "RPBE": null, "ωB97M-V on a cluster": -1.1}, "spread_in_decades": 1.9}, {"celsius": 300, "log10_per_second": {"r²SCAN+rVV10": 2.6, "HSE06-D3(BJ)": 1.1, "rev-vdW-DF2": 2.5, "RPBE": null, "ωB97M-V on a cluster": 1.3}, "spread_in_decades": 1.5}, {"celsius": 400, "log10_per_second": {"r²SCAN+rVV10": 4.1, "HSE06-D3(BJ)": 2.8, "rev-vdW-DF2": 4.0, "RPBE": null, "ωB97M-V on a cluster": 3.0}, "spread_in_decades": 1.3}]}, {"of": "Backwards from the path's end over the saddle. The molecule can desorb instead, so this doesn't rank gases by how readily they react.", "rates": [{"celsius": 100, "log10_per_second": {"r²SCAN+rVV10": 8.5, "HSE06-D3(BJ)": null, "rev-vdW-DF2": null, "RPBE": null, "ωB97M-V on a cluster": 6.6}}, {"celsius": 200, "log10_per_second": {"r²SCAN+rVV10": 9.5, "HSE06-D3(BJ)": null, "rev-vdW-DF2": null, "RPBE": null, "ωB97M-V on a cluster": null}}, {"celsius": 300, "log10_per_second": {"r²SCAN+rVV10": 10.1, "HSE06-D3(BJ)": null, "rev-vdW-DF2": null, "RPBE": null, "ωB97M-V on a cluster": null}}, {"celsius": 400, "log10_per_second": {"r²SCAN+rVV10": 10.5, "HSE06-D3(BJ)": null, "rev-vdW-DF2": null, "RPBE": null, "ωB97M-V on a cluster": null}}]}]}, "notes": ["HSE06-D3(BJ)'s exact exchange is on VASP's coarser grid (PRECFOCK = Fast). "], "states": {"about": "All of these are r²SCAN+rVV10's, unless a key names another method. An atom's number is its place in the cell, and a bonded neighbour is any atom within about 1.3 times the sum of the covalent radii, which at a saddle can be a mere contact. Energies count from the surface before the step, with any arriving gas far away. An imaginary wavenumber is from DFT's curvature along a direction that the optimiser's model gave, so its size is roughly a lower limit. Stiff vibrations are the harmonic ones above 1300 cm⁻¹, of the atoms around the reacting bonds alone. A slab's gap and edges are those of the whole thin slab at its k-points, surface states and underside included, so they aren't the material's own. Where a molecule has no bound empty level, its LUMO is a state of its box. The dipole is the whole cell's, and is positive where its positive end is on top. Bader's charges are from VASP's smooth valence density, in basins that critic2 found, and in tests lay up to 0.23 e from those of our DFT code (about 6% of Si's, and 10% of H's). ", "in_order": [{"state": "the surface before the step", "is": "a minimum", "lengths_Å": {"Ta159–N161": 2.08}, "bonded_neighbours_Å": {"Ta159": "N134 1.99, N188 2.00, N179 2.01, N161 2.08, N170 2.10", "N161": "C160 1.45, C162 1.46, Ta159 2.08"}, "bader_charges_e": {"Ta159": 2.58, "N161": -1.24}, "gap_eV": {"r²SCAN+rVV10": 3.41, "HSE06-D3(BJ)": 4.13}, "band_edges_from_the_vacuum_eV": {"r²SCAN+rVV10": {"highest_filled": -4.37, "lowest_empty": -0.96}, "HSE06-D3(BJ)": {"highest_filled": -4.94, "lowest_empty": -0.81}}, "dipole_e_Å": 0.57}, {"state": "the arriving gas", "is": "a molecule of N₂H₄", "lengths_Å": {"N196–H198": 1.02}, "stiff_vibrations_per_cm": [1319, 1669, 3424, 3526], "bonded_neighbours_Å": {"N196": "H199 1.01, H198 1.02, N197 1.43", "H198": "N196 1.02"}, "bader_charges_e": {"N196": -0.81, "H198": 0.4}, "homo_lumo_gap_eV": {"r²SCAN+rVV10": 5.76, "HSE06-D3(BJ)": 6.31}}, {"state": "the adsorbed complex", "is": "a minimum off the path, the lowest that was found with the gas whole, which may lie at another site", "energy_eV": -0.59, "lengths_Å": {"N196–H198": 1.02, "H198–N150": 2.19, "H200–N142": 2.22}, "stiff_vibrations_per_cm": [1337, 1652, 3336, 3496], "bonded_neighbours_Å": {"N142": "H148 1.01, H146 1.02, Si89 1.72", "N150": "H153 1.02, H156 1.02, Si91 1.73", "N196": "H199 1.01, H198 1.02, N197 1.44", "H198": "N196 1.02", "H200": "N197 1.02"}, "bader_charges_e": {"N142": -1.68, "N150": -1.67, "N196": -0.87, "H198": 0.43, "H200": 0.42, "sum over the atoms from the gas": -0.04}, "gap_eV": {"r²SCAN+rVV10": 3.4, "HSE06-D3(BJ)": 4.18}, "dipole_e_Å": 0.39}, {"state": "the path's start", "is": "a minimum", "energy_eV": -0.16, "lengths_Å": {"H198–N161": 2.68, "Ta159–N196": 2.51, "N196–H198": 1.01, "Ta159–N161": 2.07}}, {"state": "the saddle", "is": "a saddle", "energy_eV": 0.65, "lengths_Å": {"H198–N161": 1.3, "Ta159–N196": 2.3, "N196–H198": 1.29, "Ta159–N161": 2.3}, "angles_deg": {"N196–H198–N161": 139, "Ta159–N161–H198": 74, "H198–N196–Ta159": 74, "N161–Ta159–N196": 64}, "imaginary_wavenumber_per_cm": 1186, "stiff_vibrations_per_cm": [1371, 1588, 1787, 3414], "bonded_neighbours_Å": {"Ta159": "N188 2.02, N170 2.04, N179 2.07, N134 2.08, N196 2.30, N161 2.30", "N161": "H198 1.30, C160 1.45, C162 1.46, Ta159 2.30", "N196": "H199 1.02, H198 1.29, N197 1.44, Ta159 2.30", "H198": "N196 1.29, N161 1.30"}, "bader_charges_e": {"Ta159": 2.63, "N161": -1.26, "N196": -0.91, "H198": 0.48}, "gap_eV": {"r²SCAN+rVV10": 2.89, "HSE06-D3(BJ)": 3.78}, "dipole_e_Å": 0.89}, {"state": "the path's end", "is": "a minimum", "energy_eV": 0.2, "lengths_Å": {"H198–N161": 1.01, "Ta159–N196": 2.08, "N196–H198": 2.49, "Ta159–N161": 2.54}, "stiff_vibrations_per_cm": [1389, 1445, 3422, 3486], "bonded_neighbours_Å": {"Ta159": "N170 2.01, N188 2.04, N179 2.07, N196 2.08, N134 2.16, N161 2.54", "N161": "H198 1.01, C160 1.46, C162 1.47, Ta159 2.54", "N196": "H199 1.02, N197 1.43, Ta159 2.08", "H198": "N161 1.01"}, "bader_charges_e": {"Ta159": 2.64, "N161": -1.19, "N196": -0.9, "H198": 0.44}, "gap_eV": {"r²SCAN+rVV10": 3.0, "HSE06-D3(BJ)": 3.7}, "dipole_e_Å": 1.09}, {"state": "the surface after the step", "is": "a minimum", "lengths_Å": {"Ta159–N196": 2.04}, "stiff_vibrations_per_cm": [1417, 3451], "bonded_neighbours_Å": {"Ta159": "N188 1.97, N170 2.00, N179 2.04, N196 2.04, N134 2.12", "N196": "H199 1.01, N197 1.43, Ta159 2.04"}, "bader_charges_e": {"Ta159": 2.57, "N196": -0.91}, "gap_eV": {"r²SCAN+rVV10": 3.05, "HSE06-D3(BJ)": 3.89}, "band_edges_from_the_vacuum_eV": {"r²SCAN+rVV10": {"highest_filled": -4.01, "lowest_empty": -0.96}, "HSE06-D3(BJ)": {"highest_filled": -4.61, "lowest_empty": -0.72}}, "dipole_e_Å": 0.94}, {"state": "the leaving gas", "is": "a molecule of C₂H₇N", "lengths_Å": {"H198–N161": 1.01}, "stiff_vibrations_per_cm": [1473, 3490], "bonded_neighbours_Å": {"N161": "H198 1.01, C160 1.45, C162 1.45", "H198": "N161 1.01"}, "bader_charges_e": {"N161": -1.14, "H198": 0.39}, "homo_lumo_gap_eV": {"r²SCAN+rVV10": 5.13, "HSE06-D3(BJ)": 5.61}}]}, "structures": {"about": "Positions in Å of the reacting groups and the atoms that hold them, with the vacuum along +z. The slab is periodic in its plane, so two bonded atoms may be printed a cell apart. The minima and saddles are r²SCAN+rVV10's.", "the path's start": "N134 1.78 9.17 14.70; Ta159 1.76 9.58 16.72; C160 0.26 6.91 16.71; N161 0.29 8.23 17.27; C162 -0.73 8.32 18.28; H163 1.07 6.75 16.00; H164 -0.70 6.74 16.18; H165 0.32 6.12 17.49; H166 -0.83 9.34 18.68; H167 -0.54 7.64 19.13; H168 -1.72 8.04 17.89; N170 3.17 11.11 17.05; N179 0.30 11.02 17.13; N188 3.11 8.11 17.05; N196 1.80 9.56 19.22; N197 2.87 10.17 19.96; H198 1.79 8.57 19.47; H199 0.90 9.94 19.49; H200 2.52 10.54 20.84; H201 3.19 10.95 19.40", "the saddle": "N134 1.74 9.19 14.74; Ta159 1.88 9.68 16.76; C160 0.46 6.78 16.79; N161 0.44 8.04 17.50; C162 -0.88 8.22 18.07; H163 1.41 6.62 16.29; H164 -0.32 6.78 16.02; H165 0.26 5.92 17.46; H166 -0.93 9.14 18.66; H167 -1.13 7.38 18.75; H168 -1.67 8.26 17.31; N170 3.21 11.20 17.07; N179 0.32 10.99 17.13; N188 3.23 8.21 17.03; N196 1.78 9.36 19.03; N197 2.96 9.37 19.85; H198 1.20 8.33 18.51; H199 1.04 9.91 19.47; H200 2.72 9.05 20.79; H201 3.29 10.32 19.93", "the path's end": "N134 1.85 9.19 14.76; Ta159 2.10 9.78 16.82; C160 0.29 6.90 16.63; N161 0.46 7.99 17.58; C162 -0.77 8.20 18.35; H163 1.26 6.64 16.20; H164 -0.36 7.24 15.81; H165 -0.16 6.01 17.09; H166 -0.68 9.10 18.97; H167 -0.99 7.34 19.00; H168 -1.61 8.33 17.67; N170 3.58 11.13 16.80; N179 0.44 10.99 17.00; N188 3.27 8.15 17.16; N196 2.06 9.95 18.90; N197 3.23 10.00 19.73; H198 1.17 7.71 18.26; H199 1.22 10.17 19.43; H200 3.11 9.40 20.55; H201 3.34 10.95 20.10"}, "notes_on_the_results": {"doubts": ["The path's start lies 0.44 eV above the adsorbed complex. No path up to it was converged, so a higher saddle may lie there. Or a much easier way may start from that complex."]}, "run_times": ["search for the lowest product with the learned potential PET-MAD and D3(BJ), 2 runs (201 to 205 atoms): 1,076 to 1,533 s each on 16 vCPUs (AMD EPYC, Intel Xeon).", "first guesses at the step's saddles with the learned potential PET-MAD and D3(BJ), 2 runs (201 to 205 atoms): 1,141 to 1,735 s each on 16 vCPUs (AMD EPYC).", "relaxations with a learned potential, and not DFT, 3 runs (191 to 201 atoms): 35 to 82 s each on one shared H100.", "checks of the proposed structures with the learned potential PET-MAD and D3(BJ), 3 runs (201 to 205 atoms): 119 to 808 s each on 8 vCPUs (AMD EPYC).", "search for the step's paths with the learned potential PET-MAD and D3(BJ) (201 atoms): 16,362 s on 16 vCPUs (AMD EPYC).", "searches for saddles and their ends with a learned potential, and not DFT, 3 runs (201 atoms): 25 to 740 s each on one shared H100.", "single points of a molecule or a capped cluster in HSE06-D3(BJ), ωB97M-V, r²SCAN+rVV10, in a triple-zeta basis, in PySCF, 7 runs (6 to 28 atoms): 22 to 352 s each on 8 vCPUs (AMD EPYC)."]}